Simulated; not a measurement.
{"formula": "Ho2Cu2O2SeS", "space_group": "P4mm", "property": "band gap", "method": {"name": "HSE06, without phonons or spin–orbit coupling", "program": "our DFT code", "known_error": "In our tests on 80 compounds of Cu or Ag, HSE06 missed the measured gap by 0.35 eV on average, and was usually too narrow."}, "notes": ["Real 4f levels can lie within the gap, and absorb light below it.", "The remaining notes are on the crystal's structure and ground state.", "Ho is calculated as trivalent, with its 4f electrons held in the core, so their moment and levels are left out. Its PAW file is pslibrary's, regenerated with an added f projector that was set by agreement with VASP."], "structure": {"cell": {"a": 3.815, "c": 8.521}, "sites": [["Ho", "1a", 0, 0, 0], ["Ho", "1b", 0.5, 0.5, 0.2624], ["Cu", "2c", 0.5, 0, 0.6543], ["O", "2c", 0.5, 0, 0.1311], ["Se", "1a", 0, 0, 0.4577], ["S", "1b", 0.5, 0.5, 0.8166]], "relaxed_in": "r²SCAN", "starting_structure": "a calculated one from the Open Quantum Materials Database"}, "values": {"band_gap_eV": 2.49, "gap_type": "direct", "valence_top_at": "Γ", "conduction_bottom_at": "Γ", "least_direct_gap_eV": 2.49}, "ground_state": {"method": "r²SCAN", "program": "our DFT code", "energy_above_hull_meV_per_atom": 43, "band_gap_eV": 1.8, "magnetic_order_without_4f_moments": "none"}, "run_times": {"this_property": ["Our DFT code, HSE06 single point with band energies (8 atoms, 72 k-points, bands at 1 k-point): 34 s on 16 vCPUs (Intel Xeon)."]}}